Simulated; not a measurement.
{"formula": "CaMg2MnSe4", "space_group": "I4/mmm", "property": "refractive index and optical absorption", "method": {"name": "r²SCAN by independent particles, moved to HSE06's gap, without excitons, local fields, phonons or spin–orbit coupling", "program": "dft", "known_error": "We have no test on magnets, and in our tests on 54 other crystals with direct gaps over 1.2 eV, it missed the refractive index measured below the gap by 3% on average."}, "notes": ["In a magnet one shift for all transitions is crude, and those within an ion's own shell, which colour many such crystals, are missing.", "The onsets share the error of HSE06's gap. In our tests on eight chalcogenides of divalent manganese, HSE06 missed the measured gap by 0.3 eV on average, and was about 1 eV too narrow in the one oxide.", "The remaining notes are on the crystal's structure and ground state.", "r²SCAN can choose the wrong magnetic order, or give one to a crystal that really has none."], "caution": "Some of these results are doubtful; see the notes after them.", "structure": {"cell": {"a": 5.63, "c": 11.053}, "sites": [["Ca", "2a", 0, 0, 0], ["Mg", "4d", 0, 0.5, 0.25], ["Mn", "2b", 0, 0, 0.5], ["Se", "4c", 0, 0.5, 0], ["Se", "4e", 0, 0, 0.2623]], "relaxed_in": "r²SCAN", "starting_structure": "a calculated one from the Alexandria database"}, "values": {"refractive_index_at_long_wavelengths": 2.5, "electronic_permittivity": 6.27, "refractive_index_at_589_nm": 2.68, "refractive_index_at_589_nm_by_polarisation": {"across c": 2.69, "along c": 2.65}, "birefringence_at_long_wavelengths": 0.026, "birefringence_at_589_nm": 0.047, "abbe_number": null, "onset_of_direct_absorption_at_1_per_μm_eV": 2.85, "onset_above_band_gap_eV": 0.63, "onset_of_direct_absorption_at_10_per_μm_eV": 3.32, "direct_absorption_at_589_nm_per_μm": 0, "efficiency_of_an_ideal_solar_cell_0.5_μm_thick_by_direct_absorption_percent": 4.9}, "ground_state": {"method": "r²SCAN", "program": "dft", "energy_above_hull_meV_per_atom": 56, "magnetic_order": "antiferromagnetic"}, "notes_on_the_results": {"notes": ["Every transition is moved up by 0.31 eV, which makes the least direct gap 2.63 eV, as in HSE06. The band gap in HSE06 is 2.21 eV, and without phonons nothing is absorbed between the two.", "The transition across r²SCAN's least direct gap is forbidden or nearly so: its Kane energy 2|p|²/m is under 0.01 eV. The first transition at that point whose mean Kane energy is 1 eV or more lies 1.29 eV higher.", "The polarisations' onsets lie close together: their spread, from where one reaches 1 per μm to where all do, is 0.08 eV.", "Up to 10 eV, the mean ε₂, smoothed by 0.1 eV, has a peak of 11 at 6.0 eV.", "The mean index rises by 0.1654 from 656 to 486 nm, for an Abbe number of 10.2, which doesn't count, since the crystal absorbs at or near those wavelengths.", "Sunlight (AM1.5G) offers 10.4 mA/cm² above the band gap of 2.21 eV, of which a film 500 nm thick on a mirror, with no reflection at its front, absorbs 2.9 by direct transitions. With only the radiative loss of a perfect absorber with that gap, a film's efficiency would be 4.9%. With so indirect a gap a real film also absorbs with a phonon's help, as silicon does, and could be far more efficient.", "The order of its spins splits polarisations that the given structure makes alike, so the spread of the onsets is unsure, and the birefringence may owe something to that order.", "The remaining notes are on the crystal's structure and ground state.", "Without a U, the gap in r²SCAN of a compound with moments on an open d shell can be several times too narrow."]}, "run_times": {"this_property": ["HSE06 single point with band energies (16 atoms, 3×3×3 k-mesh, bands at 6 k-points, spin-polarised): 34 s on 16 vCPUs (AMD EPYC).", "PBEsol+U single point (16 atoms, 8 k-points, spin-polarised): 7 s on 4 vCPUs (AMD EPYC).", "HSE06 single point (16 atoms, 3×3×3 k-mesh, spin-polarised): 24 s on 16 vCPUs (AMD EPYC).", "r²SCAN single point with independent-particle optics (16 atoms, 128 k-points, 64-point k-mesh for the optics, 195 bands, k·p interpolation between the k-points, spin-polarised): 78 s on 16 vCPUs (AMD EPYC).", "r²SCAN single point with independent-particle optics (16 atoms, 128 k-points, 1 k-point for the optics, 47 empty bands, spin-polarised): 27 s on 16 vCPUs (AMD EPYC).", "Together these used 44 vCPU-minutes."]}}